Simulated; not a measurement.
{"material": "amorphous Zn₃₇In₃₅Si₂₈ oxide", "family": "amorphous oxide semiconductors", "design": {"base": "Zn", "second": "In", "second_percent": 35, "third": "Si", "third_percent": 28, "fourth": null, "fourth_percent": 0}, "nominal_atomic_percent": {"In": 14.26, "O": 59.27, "Si": 11.41, "Zn": 15.07}, "method": "One cell of this glass, which learned potentials quenched from the melt and DFT then relaxed. One cell's values scatter about the glass's. Springs kept the hot anions from pairing. So fast a quench leaves more disorder than a real glass has, and the composition may really crystallise or unmix. VASP then calculated the cells in r²SCAN+rVV10 at one k-point, without spin. A cell counts as relaxed if no force is over 0.15 eV/Å. A learned potential proposes how the ions follow a strain or a field, and directions in which it slides are pinned. That can leave one cell's modulus a fifth too high. The moduli are Voigt's averages, an upper bound. Neighbours are counted within 1.32 times the cation's usual distance to its three nearest anions, and their means are over the cations. The mean bond length averages each kind of bond's median. The formation energy is from the elements' crystals and molecules, whose runs had their own cutoff and k-meshes, with no correction. The electrons' responses are plain r²SCAN's. ε∞ is from our DFT code, by perturbation theory on a 3×3×3 mesh, with the cells as VASP had relaxed them. The ions' part of κ is VASP's, with Born charges from a finite field at one k-point. The spectrum is VASP's, of independent electrons on a 3×3×3 mesh, with the empty bands raised by HSE06's shift. Tauc's line is fitted where α is 30,000 to 200,000 per cm, and no gap is given where it ends well below the cells' lowest transitions. The index is at 633 nm, from our DFT code's ε∞, with that spectrum's dispersion.", "check_against_measurements": {"summary": "Against measurements on dense films and bulk glasses of oxides and oxynitrides, this method's mean error, and its root-mean-square error in a change, were: density 1% low and 5% (45 cases); Young's modulus 18% low and 21% (29 cases); index 1% high and 3% (34 cases); dielectric constant κ 3% low and 37% (76 cases); Tauc gap 13% low and 23% (31 cases, and 1 with no value). Over amorphous materials of all sorts, they were 1% high and 2% for 50 bond lengths, and 1% high and 13% for 53 coordination numbers. No formation energy or thermal conductivity was compared. Those cases had ε∞ from VASP's finite field at one k-point, so the index and κ with our DFT code's ε∞ haven't been compared with measurements.", "properties": {"density": {"bar": "met", "least_change_taken_as_resolved": "12%"}, "Young's modulus": {"bar": "missed, with an error in a change of 21% (23% among films), against a bar of 11% and 64% for predicting no change", "least_change_taken_as_resolved": "26%"}, "refractive index": {"bar": "missed, with an error in a change of 4.1% among films, against a bar of 3.5% and 19% for predicting no change", "least_change_taken_as_resolved": "7%"}, "dielectric constant κ": {"bar": "missed, with an error in a change of 37% (45% among films), against a bar of 15% and 90% for predicting no change", "least_change_taken_as_resolved": "57%"}, "mean bond length": {"bar": "missed, with an error in a change of 2.7% among films, against a bar of 2% and 22% for predicting no change", "least_change_taken_as_resolved": "4%"}, "mean coordination number": {"bar": "missed, with an error in a change of 13% (15% among films), against a bar of 10% and 69% for predicting no change", "least_change_taken_as_resolved": "17%"}}}, "atoms_in_the_cell": {"In": 14, "O": 58, "Si": 11, "Zn": 15}, "density_g_per_cm3": 5.114, "youngs_modulus_gpa": 87.406, "mean_coordination": 4.65, "mean_bond_length_angstrom": 1.969, "formation_energy_ev_per_atom": -2.098, "static_dielectric_constant": 10.761, "refractive_index": 1.913, "bulk_modulus_gpa": 84.934, "shear_modulus_gpa": 32.897, "electronic_dielectric_constant": 3.535, "hse06_gap_between_levels_at_gamma_ev": 2.891, "failures": [], "structure_from_the_learned_potential": {"cubic_cell_side_angstrom": 10.762, "positions_angstrom": {"In": [[2.99, 2.154, 5.093], [1.937, 7.289, 1.211], [7.091, 0.533, 6.901], [4.079, 7.25, 3.693], [8.929, 7.253, 1.695], [7.596, 5.434, 6.769], [8.243, 8.384, 8.939], [6.674, 3.786, 1.156], [0.575, 10.651, 9.423], [8.754, 2.266, 9.019], [3.065, 3.268, 10.219], [5.555, 7.114, 0.153], [7.818, 10.747, 0.478], [1.89, 7.84, 8.495]], "O": [[2.037, 9.82, 7.776], [1.857, 6.539, 10.061], [7.889, 3.804, 10.136], [0.307, 2.009, 2.019], [3.473, 3.064, 1.603], [6.275, 10.167, 1.952], [10.042, 4.111, 3.936], [9.719, 0.937, 10.304], [10.206, 9.013, 8.656], [8.171, 6.059, 8.635], [9.781, 1.215, 4.312], [8.291, 2.231, 7.037], [2.399, 1.684, 7.036], [5.173, 10.592, 6.901], [0.294, 3.544, 6.258], [6.213, 8.159, 9.232], [4.044, 1.059, 3.698], [6.348, 7.095, 6.357], [5.351, 4.186, 2.984], [2.16, 0.018, 5.165], [4.048, 6.177, 5.396], [1.852, 3.621, 4.139], [4.816, 4.94, 0.495], [3.933, 7.572, 7.675], [0.531, 6.6, 7.559], [5.289, 5.164, 7.556], [0.79, 5.912, 5.043], [5.733, 7.488, 2.26], [7.265, 0.574, 9.163], [7.915, 3.206, 2.754], [8.886, 0.47, 2.16], [0.19, 8.393, 5.547], [0.134, 7.385, 2.21], [6.171, 1.777, 0.703], [2.864, 4.201, 8.182], [7.895, 8.571, 3.431], [6.558, 1.314, 4.878], [2.524, 8.41, 3.058], [8.085, 9.412, 6.786], [1.829, 9.341, 10.433], [3.155, 5.749, 2.391], [4.841, 2.849, 8.915], [7.569, 4.263, 5.086], [1.699, 1.69, 9.703], [7.244, 5.936, 0.451], [8.304, 8.705, 0.295], [3.335, 0.014, 1.341], [8.24, 5.839, 3.012], [10.455, 3.552, 9.063], [4.309, 10.383, 9.713], [4.551, 3.169, 6.136], [3.837, 8.212, 0.452], [9.685, 5.899, 0.012], [9.1, 6.654, 5.954], [1.362, 4.103, 0.432], [0.114, 0.534, 7.004], [0.573, 10.313, 2.861], [5.39, 8.995, 4.224]], "Si": [[3.369, 9.752, 0.106], [10.722, 6.859, 6.088], [8.324, 5.386, 10.109], [4.348, 3.777, 7.651], [0.57, 4.324, 4.884], [4.824, 6.588, 6.731], [1.735, 0.223, 6.701], [4.136, 4.534, 1.954], [10.347, 0.808, 2.827], [6.373, 8.861, 2.908], [8.474, 4.443, 3.681]], "Zn": [[4.93, 9.223, 8.205], [0.479, 5.245, 9.797], [10.011, 9.572, 6.767], [9.906, 2.007, 6.005], [4.986, 10.71, 5.0], [2.536, 10.415, 3.117], [1.558, 3.453, 2.23], [5.922, 3.218, 4.666], [0.233, 2.457, 0.081], [5.459, 1.177, 9.648], [0.585, 8.529, 3.668], [7.883, 1.312, 3.562], [7.747, 8.117, 5.312], [4.898, 1.017, 1.942], [1.229, 3.033, 7.956]]}}, "structure_relaxed_by_dft": {"cubic_cell_side_angstrom": 10.749, "positions_angstrom": {"In": [[2.981, 2.157, 5.083], [1.921, 7.278, 1.216], [7.078, 0.538, 6.886], [4.072, 7.231, 3.687], [8.912, 7.256, 1.699], [7.601, 5.421, 6.761], [8.226, 8.382, 8.922], [6.678, 3.78, 1.147], [0.566, 10.648, 9.418], [8.742, 2.253, 9.009], [3.069, 3.279, 10.214], [5.534, 7.104, 0.14], [7.806, 10.735, 0.481], [1.891, 7.835, 8.491]], "O": [[2.048, 9.803, 7.767], [1.876, 6.529, 10.049], [7.896, 3.798, 10.122], [0.294, 2.012, 2.024], [3.471, 3.047, 1.608], [6.252, 10.155, 1.942], [10.037, 4.118, 3.931], [9.705, 0.942, 10.307], [10.184, 9.017, 8.65], [8.169, 6.064, 8.622], [9.774, 1.19, 4.32], [8.274, 2.241, 7.027], [2.409, 1.684, 7.028], [5.158, 10.589, 6.891], [0.302, 3.547, 6.257], [6.197, 8.14, 9.207], [4.038, 1.066, 3.697], [6.346, 7.08, 6.342], [5.355, 4.182, 2.978], [2.128, 0.026, 5.154], [4.05, 6.141, 5.381], [1.856, 3.629, 4.136], [4.796, 4.923, 0.481], [3.917, 7.554, 7.65], [0.513, 6.595, 7.58], [5.294, 5.152, 7.549], [0.804, 5.917, 5.057], [5.724, 7.472, 2.245], [7.262, 0.557, 9.138], [7.919, 3.191, 2.739], [8.871, 0.453, 2.164], [0.208, 8.393, 5.562], [0.127, 7.37, 2.224], [6.172, 1.773, 0.694], [2.866, 4.194, 8.171], [7.887, 8.563, 3.416], [6.55, 1.301, 4.874], [2.521, 8.397, 3.062], [8.069, 9.412, 6.766], [1.809, 9.333, 10.429], [3.146, 5.732, 2.392], [4.848, 2.839, 8.903], [7.567, 4.25, 5.075], [1.707, 1.698, 9.697], [7.226, 5.928, 0.442], [8.289, 8.696, 0.29], [3.328, 0.019, 1.343], [8.218, 5.83, 2.995], [10.44, 3.546, 9.05], [4.292, 10.362, 9.693], [4.551, 3.158, 6.122], [3.821, 8.202, 0.459], [9.68, 5.902, 0.017], [9.091, 6.651, 5.941], [1.365, 4.109, 0.435], [0.119, 0.548, 7.03], [0.576, 10.289, 2.845], [5.378, 8.97, 4.217]], "Si": [[3.353, 9.741, 0.109], [10.71, 6.858, 6.098], [8.32, 5.386, 10.095], [4.353, 3.766, 7.639], [0.576, 4.332, 4.882], [4.824, 6.569, 6.716], [1.738, 0.226, 6.702], [4.133, 4.522, 1.952], [10.333, 0.797, 2.826], [6.36, 8.846, 2.894], [8.465, 4.436, 3.67]], "Zn": [[4.914, 9.207, 8.18], [0.479, 5.253, 9.764], [9.993, 9.576, 6.754], [9.896, 2.015, 5.996], [4.982, 10.687, 4.986], [2.536, 10.406, 3.123], [1.554, 3.448, 2.232], [5.916, 3.206, 4.651], [0.228, 2.468, 0.088], [5.45, 1.157, 9.625], [0.59, 8.517, 3.683], [7.866, 1.306, 3.555], [7.73, 8.109, 5.298], [4.886, 1.033, 1.939], [1.231, 3.019, 7.955]]}}, "run_times": ["r²SCAN response to a field in our DFT code, 4 runs (98 to 101 atoms): 23 to 30 s each on one H100."]}